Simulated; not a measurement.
{"property": "how strain changes a hop's barrier", "host": "zinc-blende BN", "formula": "BN", "defect": "an interstitial Ti", "symbol": "Ti_i", "method": "Plane-wave PAW DFT, in a supercell of 256 sites with one k-point away from Γ, Gaussian smearing of 0.01 eV and no symmetry, at 0 K and without vibrations, dispersion or spin–orbit coupling. The starts are the lowest form and the highest saddle of the lowest path for long-range travel that a search with elastic bands had found in r²SCAN, without strain and with an older build. r²SCAN relaxed the atoms to 0.005 eV/Å without strain, and to 0.01 at each strain of the series. The saddle, to twice those forces, came from a minimum-mode search that tested its curvature and order once but not its ends, and was mostly followed by relaxations across that mode and our own Newton steps along it. HSE06 and PBEsol each moved the atoms again, without strain. Each method has its own lattice and elastic constants, and its cutoff's middle is 570 eV in r²SCAN, 510 eV in HSE06 and 510 eV in PBEsol. Each relaxed cell was searched for lower electronic states. A strained one starts from the unstrained structure and magnetic order, so another form may come lower under strain. Dipoles come from the stress less the perfect supercell's, averaged over the defect's own symmetry. Charged formation energies have Kumagai and Oba's correction, with r²SCAN's static permittivity and its slope in the strain. Their dipoles take the band edge's own slope, in place of the program's estimated offset. A barrier is a plain difference of energies.", "known_error": "This kind missed its check against measurements. The main methods missed five measured migration volumes, all small, by 93% of their mean size on average. Only one was in a host with a gap, germanium, where r²SCAN has the right sign but over twice the size. No saddle's anisotropy was checked. A migration volume can depend on the supercell's size, mostly in oxides and Ge. In r²SCAN a larger supercell changed 13 of 77 migration volumes by over 10% and 0.5 Å³, with a median of 19% among those. Ten of them were among the 32 in oxides, and two among the five in Ge.", "definitions": "Strain and stress are positive in tension. The conventional cell's a lies along x and its b in the plane of x and y, and tensors are listed as xx, yy, zz, yz, xz and xy. The elastic dipole is minus the formation energy's slope in the strain, with the atoms' chemical potentials fixed. The relaxation volume is that energy's slope in the pressure, where 1 Å³ is 6.24 meV/GPa. It's the crystal's change of volume at a fixed number of sites. An atom's listed neighbours are only its nearest, and may leave out bonds that are over about a tenth longer. A charged defect's values depend on where its electrons go, and have the Fermi level tied to the valence band's top unless they name the conduction band. Where a strain splits either edge, dipoles and slopes take its mean. The barrier is the saddle's energy over the lowest form's, which needn't lie beside it, and leaves out the defect's formation. The migration dipole is the saddle's less the mean over the lowest form's orientations, and a positive migration volume means that pressure raises the barrier. Under biaxial strain the crystal is a film on the named plane with a free face, and under uniaxial stress a bar along the named direction with free sides, both by linear elasticity. Slopes are for the printed orientation under each equivalent plane or direction. The series takes at each sign the one that lowers the energy most, as if the defect could turn, and does so for the form and the saddle separately, so it gives the easiest copy of this hop, which needn't be enough for long-range travel. The barrier's slopes hold only while a strain splits the lowest form's orientations by less than kT.", "notes": ["In its lowest form the added Ti has taken a site of B, and the atom between the sites is the B that it ousted.", "Another saddle on the path lay within 0.15 eV of this one, and could become the highest under strain.", "This charge needn't be the stable one at a given Fermi level."], "host_crystal": {"space_group": "F-43m", "a_b_c_Å": {"r²SCAN": [3.61, 3.61, 3.61], "HSE06": [3.596, 3.596, 3.596], "PBEsol": [3.606, 3.606, 3.606]}, "volume_per_atom_Å3": {"r²SCAN": 5.88, "HSE06": 5.81, "PBEsol": 5.86}, "bulk_modulus_GPa": {"r²SCAN": 390, "HSE06": 404, "PBEsol": 386}, "elastic_constants_in_r²SCAN_GPa": {"C11": 823, "C12": 174, "C44": 467}, "band_gap_eV": {"r²SCAN": 5.0, "HSE06": 5.8, "PBEsol": 4.29}, "gap_under_pressure_meV_per_GPa": {"r²SCAN": 3.3, "HSE06": 3.3, "PBEsol": 2.7}}, "lowest_form": {"charge": 2, "net_spin_μB": 0, "structure_in_r²SCAN": {"point_group_within_0.04_Å": "m", "in_words": "One Ti has 4 N at 1.82 to 1.90 Å, 1 B at 2.15 Å and 6 B at 2.54 to 2.63 Å, and lies 0.15 Å from a site of B, which in the perfect crystal has 4 neighbours at a mean 1.56 Å. One B lies between the sites, with 3 N at 1.53 to 1.54 Å, 3 B at 1.72 to 1.73 Å and 1 Ti at 2.15 Å. The host's other largest moves are N by 0.34 Å and N by 0.34 Å.", "nearest_atoms_Å": ["B 0.64 -0.58 -0.64", "Ti -0.64 0.58 0.64", "N 0.27 -0.23 -2.09", "N 2.09 -0.23 -0.27", "N 0.28 -2.03 -0.28", "B 1.17 0.97 -1.17", "B -0.89 -1.15 -1.22", "B 1.22 -1.15 0.89", "N 0.40 -0.35 1.81", "N -1.81 -0.35 -0.40", "N 0.35 1.84 -0.35", "N -1.68 1.78 1.68", "B -0.66 -1.15 2.57", "B -2.57 -1.15 0.66", "B -2.50 0.74 2.50"]}, "Bader_charges_and_volumes_in_r²SCAN": "Ti +1.95 e and 6.8 Å³; B +1.22 e and 3.2 Å³; the perfect host's B +2.26 e and 1.5 Å³; the perfect host's N -2.26 e and 10.3 Å³", "elastic_dipole_eV": {"r²SCAN": [46.9, 49.7, 46.9, 2.3, 2.5, -2.3], "HSE06": [48.4, 48.4, 48.4, 0.8, -0.8, -0.8], "PBEsol": [44.9, 48.4, 44.9, 3.0, 3.9, -3.0]}, "relaxation_volume_Å3": {"r²SCAN": 19.6, "HSE06": 19.2, "PBEsol": 19.1}, "relaxation_volume_with_the_Fermi_level_at_the_conduction_band_Å3": {"r²SCAN": 20.7, "HSE06": 20.2, "PBEsol": 20.0}}, "saddle": {"charge": 2, "net_spin_μB": 0, "structure_in_r²SCAN": {"point_group_within_0.04_Å": "1", "in_words": "One Ti lies between the sites, with 3 N at 1.78 to 1.95 Å, 1 B at 1.84 Å, 3 B at 2.00 to 2.08 Å and 3 N at 2.16 to 2.20 Å. One B lies between the sites, with 2 N at 1.38 to 1.44 Å and 1 Ti at 1.84 Å. A site of B, which in the perfect crystal has 4 neighbours at a mean 1.56 Å, is empty, with 4 N at 1.76 to 1.93 Å from its middle. The host's other largest moves are N by 0.37 Å, N by 0.31 Å and N by 0.30 Å.", "nearest_atoms_Å": ["B -0.37 -0.84 -0.07", "Ti 0.47 0.75 0.31", "N -1.04 -0.98 -1.26", "N 0.85 -1.12 0.65", "N 0.96 1.14 -1.36", "N -1.21 1.20 0.87", "B 1.84 2.06 -0.33", "B -0.23 2.07 1.71", "B 1.86 0.09 1.70", "N 0.79 2.87 0.66", "N 0.80 0.99 2.47", "N 2.62 0.99 0.66"]}, "Bader_charges_and_volumes_in_r²SCAN": "Ti +1.56 e and 6.5 Å³; B +1.61 e and 3.0 Å³", "elastic_dipole_eV": {"r²SCAN": [44.1, 56.5, 44.7, 5.0, -11.2, -2.8], "HSE06": [44.2, 56.2, 44.6, 4.1, -11.6, -3.1], "PBEsol": [42.6, 54.5, 43.1, 4.7, -10.8, -1.8]}, "relaxation_volume_Å3": {"r²SCAN": 19.9, "HSE06": 19.2, "PBEsol": 19.4}, "relaxation_volume_with_the_Fermi_level_at_the_conduction_band_Å3": {"r²SCAN": 20.9, "HSE06": 20.2, "PBEsol": 20.3}}, "hop": {"largest_moves_between_its_ends": "B by (0.3, 0.6, -0.5) Å", "barrier_eV": {"r²SCAN": 1.16, "HSE06": 1.1, "PBEsol": 1.01}, "migration_dipole_eV": {"r²SCAN": [-3.7, 8.7, -3.1, 5.0, -11.2, -2.8], "HSE06": [-4.1, 7.9, -3.7, 4.1, -11.6, -3.1], "PBEsol": [-3.4, 8.5, -2.9, 4.7, -10.8, -1.8]}, "migration_volume_Å3": {"r²SCAN": 0.3, "HSE06": 0.0, "PBEsol": 0.3}, "slopes_of_the_barrier": {"meV_per_%_of_biaxial_strain": {"(0 0 1)": {"r²SCAN": -64, "HSE06": -54, "PBEsol": -64}, "(0 1 0)": {"r²SCAN": 105, "HSE06": 113, "PBEsol": 102}, "(1 0 0)": {"r²SCAN": -71, "HSE06": -60, "PBEsol": -71}}, "meV_per_%_of_strain_under_uniaxial_stress": {"[1 1 0]": {"r²SCAN": -4, "HSE06": 3, "PBEsol": -15}, "[1 -1 0]": {"r²SCAN": -60, "HSE06": -58, "PBEsol": -50}, "[1 0 -1]": {"r²SCAN": -59, "HSE06": -59, "PBEsol": -55}, "[0 1 1]": {"r²SCAN": -86, "HSE06": -71, "PBEsol": -82}, "[0 1 -1]": {"r²SCAN": 14, "HSE06": 10, "PBEsol": 10}, "[1 0 1]": {"r²SCAN": 164, "HSE06": 172, "PBEsol": 158}}}, "classical_rates_with_an_assumed_prefactor_of_1e13_per_s": {"at_400_°C": {"log10_of_hops_per_s": {"r²SCAN": 4.3, "HSE06": 4.8, "PBEsol": 5.4}, "factor_at_1_GPa_of_pressure": {"r²SCAN": 0.97, "HSE06": 1.0, "PBEsol": 0.97}, "range_of_the_methods_in_decades": 1.1}}}, "agreement_of_the_methods": "Each of the defect's volumes and slopes has 3 methods. Of the 13 that aren't close to zero, they differ on the sign of 1 (the uniaxial slope for the barrier on [1 1 0]), and their range is a median 10% of the largest size.", "series_in_r²SCAN": {"hydrostatic_pressure": {"volume_change_%": [-1.5, 0.0, 1.5], "pressure_GPa": [6.04, 0.0, -5.69], "lowest_form": {"mean_distance_from_Ti_to_its_4_nearest_N_Å": [1.851, 1.858, 1.866]}, "saddle": {"mean_distance_from_Ti_to_its_3_nearest_N_Å": [1.845, 1.851, 1.858]}, "barrier_eV": [1.168, 1.159, 1.149]}, "biaxial_strain_on_(0 0 1)_unless_another_is_named": {"strain_%": [-2.0, -1.0, 0.0, 1.0, 2.0], "stress_GPa": [-19.91, -9.59, 0.0, 8.9, 17.17], "volume_change_per_unit_strain": 1.58, "lowest_form": {"plane": ["(0 1 0)", "(0 1 0)", null, "(0 0 1)", "(0 0 1)"], "mean_distance_from_Ti_to_its_4_nearest_N_Å": [1.843, 1.852, 1.858, 1.866, 1.876]}, "saddle": {"plane": ["(0 1 0)", "(0 1 0)", null, "(1 0 0)", "(1 0 0)"], "mean_distance_from_Ti_to_its_3_nearest_N_Å": [1.836, 1.844, 1.851, 1.857, 1.863]}, "barrier_eV": [1.032, 1.089, 1.159, 1.113, 1.084]}, "uniaxial_stress_along_[1 1 0]_unless_another_is_named": {"strain_%": [-1.0, 0.0, 1.0], "stress_GPa": [-9.6, 0.0, 8.99], "volume_change_per_unit_strain": 0.79, "lowest_form": {"direction": ["[1 0 -1]", null, "[1 -1 0]"], "mean_distance_from_Ti_to_its_4_nearest_N_Å": [1.859, 1.858, 1.864]}, "saddle": {"direction": ["[1 0 1]", null, "[0 1 1]"], "mean_distance_from_Ti_to_its_3_nearest_N_Å": [1.852, 1.851, 1.849]}, "barrier_eV": [1.06, 1.159, 1.127]}}, "run_times": ["r²SCAN relaxation and search for lower states of the perfect supercell, in the DFT code (256 atoms): 100 s on 8 vCPUs (AMD EPYC).", "r²SCAN relaxation and search for lower states, in the DFT code (257 atoms): 258 s on 8 vCPUs (Intel Xeon).", "r²SCAN relaxations and searches for lower states under strain of the perfect supercell, in the DFT code, 8 runs (256 atoms): 153 to 431 s each on 8 vCPUs (AMD EPYC).", "r²SCAN relaxations and searches for lower states under strain, in the DFT code (257 atoms): 2,157 s on 8 vCPUs (Intel Xeon).", "r²SCAN saddle search and search for lower states, in the DFT code (257 atoms): 892 s on 8 vCPUs (AMD EPYC).", "r²SCAN saddle searches and searches for lower states under strain, in the DFT code (257 atoms): 2,785 s on 8 vCPUs (AMD EPYC).", "HSE06 relaxation and search for lower states of the perfect supercell, in the DFT code (256 atoms): 29 s on one H200.", "HSE06 relaxation and search for lower states, in the DFT code (257 atoms): 31 s on one H200.", "HSE06 saddle search and search for lower states, in the DFT code (257 atoms): 42 s on one H200.", "PBEsol relaxation and search for lower states of the perfect supercell, in the DFT code (256 atoms): 63 s on 8 vCPUs (AMD EPYC).", "PBEsol relaxation and search for lower states, in the DFT code (257 atoms): 127 s on 8 vCPUs (AMD EPYC).", "PBEsol saddle search and search for lower states, in the DFT code (257 atoms): 257 s on 8 vCPUs (AMD EPYC)."]}